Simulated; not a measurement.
{"formula": "ScRuP", "space_group": "P-62m", "property": "Raman spectrum", "method": {"name": "harmonic modes at Γ, from force constants by perturbation theory in r²SCAN", "program": "The DFT code, with our own scripts for the modes and their symmetries", "known_error": "In our tests on 8 metals, half of 23 measured Raman lines were met within 2.1%, but three were 13 to 15% off."}, "notes": ["Only a few kinds of bond are examined in naming a mode's motion, so it may also stretch others.", "The lines' areas aren't calculated.", "The k-points can move a metal's low modes far: in our tests a denser mesh raised one by half in one metal, and made a large imaginary one real in another."], "caution": "Some of these results are doubtful; see the notes after them.", "values": {"lines_allowed_by_symmetry": 10, "strongest_line_cm-1": null, "strongest_line_percent_of_area": null, "strongest_line_efficiency_1e-9_per_cm_per_sr": null, "total_efficiency_1e-9_per_cm_per_sr": null, "lines": [{"frequency_cm-1": 124, "symmetry": "E″", "kinetic_energy_and_motion": "Ru 100%"}, {"frequency_cm-1": 170, "symmetry": "E′", "kinetic_energy_and_motion": "Sc 63%, P 35%"}, {"frequency_cm-1": 202, "symmetry": "E′", "kinetic_energy_and_motion": "Sc 57%, Ru 38%"}, {"frequency_cm-1": 229, "symmetry": "E″", "kinetic_energy_and_motion": "Sc 100%"}, {"frequency_cm-1": 230, "symmetry": "A1′", "kinetic_energy_and_motion": "Sc 91%"}, {"frequency_cm-1": 238, "symmetry": "E′", "kinetic_energy_and_motion": "Ru 94%"}, {"frequency_cm-1": 266, "symmetry": "A1′", "kinetic_energy_and_motion": "Ru 91%"}, {"frequency_cm-1": 342, "symmetry": "E′", "kinetic_energy_and_motion": "P 97%; stretches Ru–P"}, {"frequency_cm-1": 351, "symmetry": "E′", "kinetic_energy_and_motion": "P 77%, Sc 17%; stretches Ru–P"}, {"frequency_cm-1": 376, "symmetry": "E′", "kinetic_energy_and_motion": "P 65%, Sc 34%; stretches Ru–P"}], "optical_modes_by_where_symmetry_allows_them": {"Raman": "2A1′ + 2E″", "infrared": "3A2″", "Raman and infrared": "6E′", "neither Raman nor infrared": "A1″ + 2A2′"}}, "structure": {"cell": {"a": 6.54, "c": 3.618}, "sites": [["Sc", "3f", 0.41, 0, 0], ["Ru", "3g", 0.7569, 0, 0.5], ["P", "1a", 0, 0, 0], ["P", "2d", "1/3", "2/3", 0.5]], "relaxed_in": "r²SCAN", "starting_structure": "a calculated one from the Materials Project"}, "ground_state": {"method": "r²SCAN", "program": "dft", "energy_above_hull_meV_per_atom": 0, "magnetic_order": "none"}, "notes_on_the_results": {"notes": ["In r²SCAN the crystal has no gap, so any laser would be in resonance.", "In its harmonic spectrum, by frozen waves, a mode at Γ or on the zone's boundary is too soft, beside the calculation's noise, to be sure of its frequency or that it's real."]}, "run_times": {"this_property": ["r²SCAN DFPT Γ-point phonons with their ground state (9 atoms, 896 k-points): 12 min on 16 vCPUs (AMD EPYC)."]}}